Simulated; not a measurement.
{"formula": "BaMg2Bi2", "space_group": "P-3m1", "property": "point defect", "of": {"defect": "interstitial H"}, "method": {"name": "HSE06 supercell at one k-point, with the atoms held where r²SCAN+rVV10 left them after a search in PBEsol, and corrected for its size", "program": "VASP 6.6.1, with our DFT code for the band gap and the permittivities, and pydefect 0.10.1 for the correction", "known_error": "Hydrogen's levels were 0.09 eV from measured ones on average in eight semiconductors."}, "notes": ["Charges from +1 to −1 were calculated, in a supercell of 50 atoms whose images lie 11.8 Å apart. There, at one mean-value k-point, away from Γ, VASP relaxed ten defect structures with PBEsol, and then, with r²SCAN+rVV10, the best at each charge that the defect held. A relaxation stops, often at its first step in the second functional, once it is predicted to gain under 4 meV more in the first or 8 meV in the second, and that gain is counted. One that runs out of steps may have up to 50 meV left. The size correction (after Kumagai and Oba) uses a static permittivity of 15.5 to 17.2 by axis.", "Only its likeliest places were calculated, so a lower one may have been missed. Only the nearest neighbours are listed, so longer bonds may be left out.", "The remaining notes are on the crystal's structure and ground state.", "The ground state's two gaps alone don't show whether spin–orbit coupling has inverted the bands.", "Without spin–orbit coupling, the gap in r²SCAN+rVV10 of a compound of Pb, Bi or Po can be far wider than the real one, as it is in PbTe and Bi₂Te₃.", "With spin–orbit coupling a gap in r²SCAN+rVV10 is usually too narrow, unless the bands are inverted, so it needn't be nearer the real one than the gap without."], "structure": {"cell": {"a": 4.864, "c": 8.247}, "sites": [["Ba", "1a", 0, 0, 0], ["Mg", "2d", "1/3", "2/3", 0.3778], ["Bi", "2d", "1/3", "2/3", 0.7357]], "relaxed_in": "r²SCAN+rVV10", "starting_structure": "a measured one from the Crystallography Open Database"}, "values": {"host_band_gap_eV": 1.12, "stable_charges": [1, -1], "transition_levels": [{"charges": "+1/-1", "above_valence_band_eV": 0.2, "below_conduction_band_eV": 0.93}]}, "ground_state": {"method": "r²SCAN+rVV10", "program": "our DFT code", "energy_above_hull_meV_per_atom": 0, "magnetic_order": "none"}, "notes_on_the_results": {"notes": ["VASP then ran HSE06 on four of the defect's structures and on the perfect cell, with the atoms held. Those are the states that were stable in r²SCAN or might become so, and the hybrid hasn't tested any other charge. The valence-band top is the perfect cell's highest level, moved by r²SCAN's step from its k-point to the true top, and the gap of 1.1 eV is HSE06's by our DFT code. These values leave out spin–orbit coupling, which narrows the ground state's gap by 0.59 eV.", "As the Fermi level rises through the gap, the defect's charge goes from +1 to −1. (+1/−1) lies 0.20 eV above the valence-band top and 0.93 eV below the conduction-band bottom. It takes more than one electron at once (negative U), and there the charge 0 lies 0.18 eV higher by a hydrogen-like estimate.", "Counting from the valence-band top, the study from r²SCAN+rVV10's energies, in the same gap, has (+1/−1) at 0.17 eV.", "At a charge of +1, it has 1 Bi at 1.92 Å and 1 Mg at 2.08 Å. At a charge of −1, it has 1 Mg at 2.03 Å and 3 Ba at 2.68 Å.", "In r²SCAN+rVV10 the lowest state at a charge of −1 came from the proton's own structure, and lies 0.86 eV below the best from the other starting structures."]}, "run_times": {"this_property": ["Our DFT code, r²SCAN single point, 2 runs (5 atoms): 4 s (75 k-points) and 6 s (288 k-points) on 4 vCPUs (AMD EPYC).", "Our DFT code, r²SCAN single point with band energies, 4 runs (5 atoms): from 5 s (75 k-points, bands at 12 k-points) to 8 s (75 k-points, bands at 68 k-points) on 4 vCPUs (AMD EPYC), summing to 26 s.", "Our DFT code, HSE06 single point with band energies (5 atoms, 144 k-points, bands at 2 k-points): 38 s on 16 vCPUs (AMD EPYC).", "Our DFT code, r²SCAN DFPT Γ-point phonons, permittivity and Born charges with their ground state (5 atoms, 196 k-points, 847-point k-mesh for the density and further k-points of its own for the field's response): 57 s on 16 vCPUs (AMD EPYC).", "pydefect, finite-size charge corrections, 15 runs: 2 s each on 4 vCPUs, summing to 30 s.", "Its runs, timed or not, include those on the perfect crystal, and the semilocal search for the defect's structures."]}}